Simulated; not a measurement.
{"material": "amorphous Si₆₃Al₃₇ oxynitride with 54% N", "family": "silicate glasses and oxynitrides", "design": {"base": "Si", "second": "Al", "second_percent": 37, "third": null, "third_percent": 0, "fourth": null, "fourth_percent": 0, "nitrogen": 54}, "nominal_atomic_percent": {"Al": 15.23, "N": 31.77, "O": 27.06, "Si": 25.94}, "method": "The learned potential PET-MAD-S 1.6 cooled 6 melts of about 99 atoms (starting temperature 3900 to 4300 K) at 87 to 96 K/ps, with its pressure corrected to DFT's, to 45% of their starting temperature, and then to 300 K in a few ps. r²SCAN+rVV10 then relaxed each glass's atoms and volume at 0 K. Springs kept the hot anions from pairing. So fast a quench leaves more disorder than a real glass has, and the composition may really crystallise or unmix. VASP then calculated the cells in r²SCAN+rVV10 at one k-point, without spin. A cell counts as relaxed if no force is over 0.15 eV/Å. A learned potential proposes how the ions follow a strain or a field, and directions in which it slides are pinned. That can leave one cell's modulus a fifth too high. The moduli are Voigt's averages, an upper bound. Neighbours are counted within 1.32 times the cation's usual distance to its three nearest anions, and their means are over the cations. The mean bond length averages each kind of bond's median. The formation energy is from the elements' crystals and molecules, whose runs had their own cutoff and k-meshes, with no correction. The electrons' responses are plain r²SCAN's. The spectrum is of independent electrons on a finer mesh, with the empty bands raised by HSE06's shift. Tauc's line is fitted where α is 30,000 to 200,000 per cm, and no gap is given where it ends well below the cells' lowest transitions. The index is at 633 nm, from ε∞ in a finite field, with that spectrum's dispersion.", "check_against_measurements": {"summary": "Against measurements on dense films and bulk glasses of oxides and oxynitrides, this method's mean error, and its root-mean-square error in a change, were: density 1% low and 5% (45 cases); Young's modulus 18% low and 21% (29 cases); index 1% high and 3% (34 cases); dielectric constant κ 3% low and 37% (76 cases); Tauc gap 13% low and 23% (31 cases, and 1 with no value). Over amorphous materials of all sorts, they were 1% high and 2% for 50 bond lengths, and 1% high and 13% for 53 coordination numbers. No formation energy or thermal conductivity was compared.", "properties": {"density": {"bar": "met", "least_change_taken_as_resolved": "12%"}, "Young's modulus": {"bar": "missed, with an error in a change of 21% (23% among films), against a bar of 11% and 64% for predicting no change", "least_change_taken_as_resolved": "26%"}, "refractive index": {"bar": "missed, with an error in a change of 4.1% among films, against a bar of 3.5% and 19% for predicting no change", "least_change_taken_as_resolved": "7%"}, "dielectric constant κ": {"bar": "missed, with an error in a change of 37% (45% among films), against a bar of 15% and 90% for predicting no change", "least_change_taken_as_resolved": "45%"}, "Tauc gap": {"bar": "missed, with an error in a change of 23%, against a bar of 9% and 39% for predicting no change", "least_change_taken_as_resolved": "26%"}, "mean bond length": {"bar": "missed, with an error in a change of 2.7% among films, against a bar of 2% and 22% for predicting no change", "least_change_taken_as_resolved": "4%"}, "mean coordination number": {"bar": "missed, with an error in a change of 13% (15% among films), against a bar of 10% and 69% for predicting no change", "least_change_taken_as_resolved": "17%"}}}, "density_g_per_cm3": {"mean": 2.925, "standard_error": 0.034, "cells": 6}, "youngs_modulus_gpa": {"mean": 179.168, "standard_error": 8.283, "cells": 6}, "refractive_index": {"mean": 1.844, "standard_error": 0.006, "cells": 4}, "static_dielectric_constant": {"mean": 7.864, "standard_error": 0.155, "cells": 4}, "tauc_gap_ev": {"mean": 5.088, "standard_error": 0.055, "cells": 4}, "mean_coordination": {"mean": 4.082, "standard_error": 0.02, "cells": 6}, "mean_bond_length_angstrom": {"mean": 1.756, "standard_error": 0.003, "cells": 6}, "formation_energy_ev_per_atom": {"mean": -1.957, "standard_error": 0.01, "cells": 6}, "reuss_lower_bound_on_youngs_modulus_gpa": 167.674, "neighbours": {"Al": {"N": {"number": 2.363, "median_distance_angstrom": 1.883}, "O": {"number": 1.813, "median_distance_angstrom": 1.806}}, "N": {"Al": {"number": 1.138, "median_distance_angstrom": 1.883}, "Si": {"number": 2.116, "median_distance_angstrom": 1.731}}, "O": {"Al": {"number": 1.025, "median_distance_angstrom": 1.806}, "Si": {"number": 1.366, "median_distance_angstrom": 1.64}}, "Si": {"N": {"number": 2.597, "median_distance_angstrom": 1.731}, "O": {"number": 1.429, "median_distance_angstrom": 1.64}}}, "spectrum": {"note": "Near and below the gap it includes the defect states that so fast a quench leaves.", "photon_energy_ev": [4.1, 4.6, 5.1, 5.6, 6.1, 6.6, 7.1, 7.6, 8.1], "epsilon_2": [0.008, 0.017, 0.077, 0.157, 0.324, 0.596, 1.044, 1.471, 2.044]}, "notes_on_the_results": {"remarks": ["HSE06's highest filled and lowest empty levels at Γ, which may be a defect's, lie 3.93, 4.46, 3.72, 4.29 eV apart in the cells. It puts the six levels on each side of the gap 0.93 eV further apart, on average, than r²SCAN does.", "Tauc's line is fitted to the cells' mean r²SCAN spectrum of independent electrons, raised by that much, where α is 30,000 to 200,000 cm⁻¹. α first reaches 10,000 cm⁻¹ at 5.15 eV and 100,000 cm⁻¹ at 6.70 eV.", "The cells' own indices are 1.851, 1.843, 1.827, 1.855, and those cells' mean density is 2.964 g/cm³."]}, "run_times": ["melt and quench on the learned potential PET-MAD-S 1.6 (with VASP's single points, to correct its pressure), 6 runs (97 to 102 atoms): 5,010 to 7,003 s each on 4 vCPUs (AMD EPYC).", "r²SCAN+rVV10 relaxation in VASP, 6 runs (97 to 102 atoms): 246 to 461 s each on 16 vCPUs (AMD EPYC, Intel Xeon).", "r²SCAN response to a field in VASP, 4 runs (97 to 100 atoms): 373 to 1,018 s each on 16 vCPUs (AMD EPYC, Intel Xeon).", "r²SCAN+rVV10 force constants in VASP, 4 runs (97 to 100 atoms): 546 to 591 s each on 16 vCPUs (AMD EPYC).", "r²SCAN+rVV10 elastic constants in VASP, 6 runs (97 to 102 atoms): 537 to 961 s each on 16 vCPUs (AMD EPYC, Intel Xeon).", "HSE06 levels in VASP, 4 runs (97 to 100 atoms): 78 to 133 s each on 16 vCPUs (AMD EPYC, Intel Xeon).", "r²SCAN optical spectrum in VASP, 4 runs (97 to 100 atoms): 290 to 573 s each on 16 vCPUs (AMD EPYC, Intel Xeon)."]}